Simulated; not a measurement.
{"formula": "Nb2W4Si5", "space_group": "Ibam", "property": "electric field gradients and quadrupole couplings", "method": {"name": "r²SCAN", "program": "dft", "known_error": "In our tests on 74 crystals, 83 quadrupole couplings of various elements lay typically 10% from the measured ones, and within 25% four times in five, though small ones can be far off."}, "notes": ["The gradients are for atoms at rest. Vzz is the tensor's principal value of largest size. A coupling is the size of eQVzz/h, for the isotope's tabulated quadrupole moment Q (Stone, IAEA, INDC(NDS)-0833, 2021). A site's number counts its element's sites in the structure's order.", "Spin–orbit coupling is left out, which can move the gradients at and beside W. In our tests it moved some heavy elements' by next to nothing, and Bi's in Bi₂Se₃ by over half.", "We haven't compared a gradient at W1 and W2 with measurement, so the known error doesn't cover it."], "caution": "Some of these results are doubtful; see the notes after them.", "structure": {"cell": {"a": 7.752, "b": 16.297, "c": 5.095}, "sites": [["Nb", "8j", 0.1202, 0.1426, 0], ["W", "8g", 0, 0.3081, 0.25], ["W", "8j", 0.2475, 0.4385, 0], ["Si", "4a", 0, 0, 0.25], ["Si", "8j", 0.0801, 0.5633, 0], ["Si", "8j", 0.2048, 0.788, 0]], "relaxed_in": "r²SCAN", "starting_structure": "a guess, made by putting other elements into another crystal's structure, and relaxing or resizing it with learned potentials"}, "values": {"sites": {"Nb": {"Vzz_1e21_V_per_m2": 2.26, "asymmetry": 0.34, "Vzz_axis": "at 75° to its shortest bond (to Si)", "isotope": "93Nb", "quadrupole_coupling_size_MHz": 17.5, "highest_NQR_line_MHz": 2.89}, "W1": {"Vzz_1e21_V_per_m2": -21.2, "asymmetry": 0.69}, "W2": {"Vzz_1e21_V_per_m2": -25.9, "asymmetry": 0.63}, "Si1": {"Vzz_1e21_V_per_m2": -4.04, "asymmetry": 0.7}, "Si2": {"Vzz_1e21_V_per_m2": -5.21, "asymmetry": 0.87}, "Si3": {"Vzz_1e21_V_per_m2": -3.64, "asymmetry": 0.98}}}, "ground_state": {"method": "r²SCAN", "program": "dft", "energy_above_hull_meV_per_atom": 56, "magnetic_order": "none"}, "notes_on_the_results": {"notes": ["By Löwdin's projections, Nb's d orbitals hold 4.41 electrons, and dxy + dx²−y² − (dxz + dyz)/2 − dz² is +0.03, with z along the axis of Vzz. These counts move charge from anions to cations, so they compare only between sites with like neighbours, and to about 0.03 electron. A positive imbalance makes Vzz more positive, but uneven p orbitals, which aren't counted, often outweigh it.", "At W1, W2, Si1, Si2 and Si3, a coarser mesh of k-points may change the gradient by up to a quarter, or by 0.04 × 10²¹ V/m² where it is small.", "Where the asymmetry is near 1, Vzz's sign and axis say little."]}, "run_times": {"this_property": ["r²SCAN single point with electric field gradients, 2 runs (22 atoms): 18 s (320 k-points) and 32 s (648 k-points) on 16 vCPUs (Intel Xeon).", "r²SCAN single point (22 atoms, 320 k-points): 31 s on 16 vCPUs (Intel Xeon).", "Together these used 22 vCPU-minutes."]}}